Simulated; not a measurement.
{"formula": "C9H13Ga", "space_group": "P-1", "property": "refractive index and optical absorption", "method": {"name": "r²SCAN+rVV10 by independent particles, moved to HSE06's gap, without excitons, local fields, phonons or spin–orbit coupling", "program": "dft", "known_error": "In our tests on three crystals of molecules or rare-gas atoms the refractive index was 6 to 9% too high, partly because their relaxed cells are denser than the measured ones."}, "notes": ["Local fields, which are strong in a molecule or a molecular ion, would lower the index most along its bonds, and can halve the birefringence.", "The onsets rest on HSE06's gap, which is too narrow in such crystals, and leave out excitons, which lower a real edge and so take back much of that error, or reverse it. In our two tests, that gap lay 0.3 and 0.4 eV above the measured edge of absorption.", "Coordinates of k are in the reciprocal axes of the conventional cell.", "The remaining notes are on the crystal's structure and ground state.", "In a crystal of molecules, the gap in r²SCAN+rVV10 was typically 35 to 45% narrower than by G₀W₀ in our tests."], "structure": {"cell": {"a": 6.798, "b": 6.938, "c": 10.316, "alpha": 72.48, "beta": 76.66, "gamma": 65.72}, "sites": [["Ga", "2i", 0.1025, 0.2658, 0.3594], ["C", "2i", 0.0409, 0.7578, 0.4498], ["C", "2i", 0.0519, 0.257, 0.6529], ["C", "2i", 0.049, 0.7557, 0.2123], ["C", "2i", 0.072, 0.6753, 0.7851], ["C", "2i", 0.2397, 0.7882, 0.4105], ["C", "2i", 0.247, 0.7855, 0.1747], ["C", "2i", 0.3401, 0.8032, 0.2757], ["C", "2i", 0.3568, 0.7972, 0.0304], ["C", "2i", 0.4074, 0.2357, 0.332], ["H", "2i", 0.0259, 0.2585, 0.8649], ["H", "2i", 0.019, 0.352, 0.1132], ["H", "2i", 0.1178, 0.8142, 0.7721], ["H", "2i", 0.207, 0.2791, 0.6276], ["H", "2i", 0.2224, 0.5337, 0.7796], ["H", "2i", 0.281, 0.7472, 0.9706], ["H", "2i", 0.32, 0.7971, 0.4872], ["H", "2i", 0.3478, 0.9629, 0.9788], ["H", "2i", 0.4206, 0.3607, 0.3697], ["H", "2i", 0.4729, 0.2568, 0.224], ["H", "2i", 0.4938, 0.8276, 0.2486], ["H", "2i", 0.5097, 0.0774, 0.3871], ["H", "2i", 0.4706, 0.3066, 0.9725]], "relaxed_in": "r²SCAN+rVV10", "starting_structure": "a measured one from the Crystallography Open Database"}, "values": {"refractive_index_at_long_wavelengths": 1.75, "electronic_permittivity": 3.08, "refractive_index_at_589_nm": 1.8, "refractive_index_at_589_nm_by_polarisation": {"at 40° from b": 1.63, "at 22° from a": 1.86, "at 30° from c": 1.89}, "birefringence_at_long_wavelengths": 0.233, "birefringence_at_589_nm": 0.265, "abbe_number": 24, "onset_of_direct_absorption_at_1_per_μm_eV": 4.61, "onset_above_band_gap_eV": 0.16, "onset_of_direct_absorption_at_10_per_μm_eV": 4.83, "direct_absorption_at_589_nm_per_μm": 0, "efficiency_of_an_ideal_solar_cell_0.5_μm_thick_by_direct_absorption_percent": 0.0}, "ground_state": {"method": "r²SCAN+rVV10", "program": "dft", "energy_above_hull_meV_per_atom": 127, "magnetic_order": "none"}, "notes_on_the_results": {"notes": ["Every transition is moved up by 0.72 eV, which makes the least direct gap 4.45 eV, as in HSE06. That is also its band gap.", "The transition across r²SCAN+rVV10's least direct gap, at the zone-boundary point k = (0, 0, 0.5), is forbidden or nearly so: its Kane energy 2|p|²/m is under 0.01 eV. The first transition at that point whose mean Kane energy is 1 eV or more lies 0.63 eV higher.", "Some polarisation reaches 1 per μm at 4.55 eV, and at 4.95 eV all of them do, a spread of 0.40 eV. The first polarisation lies at 29° from a and the last at 58° from a, 81° apart.", "Up to 11 eV, the mean ε₂, smoothed by 0.1 eV, has peaks of 4.7 at 5.2 eV, 3.7 at 6.0 eV, 1.6 at 8.1 eV and 2.6 at 9.8 eV.", "The remaining notes are on the crystal's structure and ground state.", "Its volume ends 6% smaller than in the measured structure from which it began. The calculation leaves out thermal and zero-point expansion."]}, "run_times": {"this_property": ["HSE06 single point with band energies (46 atoms, 18 k-points, bands at 7 k-points): 22 s on 16 vCPUs (Intel Xeon).", "r²SCAN+rVV10 single point with independent-particle optics (46 atoms, 48 k-points, 168 bands, k·p interpolation between the k-points): 28 s on 16 vCPUs (AMD EPYC).", "r²SCAN+rVV10 single point with independent-particle optics (46 atoms, 48 k-points, 1 k-point for the optics, 68 empty bands): 14 s on 16 vCPUs (AMD EPYC).", "Together these used 17 vCPU-minutes."]}}